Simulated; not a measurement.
{"formula": "KMnPO4", "space_group": "P-1", "property": "orbital make-up of the electronic states", "method": {"name": "r²SCAN+U (U = 1.7 eV on Mn), with Löwdin's projections of the states", "program": "our DFT code", "known_error": "In our tests on eleven compounds of Cr to Ni, VASP's U, which acts on other orbitals than our DFT code's, gave the d states 1 to 9 points more of the valence edge, in one made the lowest empty state another band's, and moved the d states' centre up by up to 0.4 eV and the anion's p down by up to 0.6 in the five where those were compared, while another choice of orbitals often changes a share by 10 to 60% of itself."}, "notes": ["Our DFT code projects the states on free atoms' orbitals, made orthogonal by Löwdin's method, and our own script averages over energy, so counts and shares are approximate.", "A shell's centre is the mean energy of the middle 80% of its filled states, over all its element's atoms, and its marks are the means around their 10% and 90% points. Its count includes its share of the bonds, so a formally empty shell has one too.", "What a shell has below the lowest energy that is counted, as in the 2s bands of N, O and F, is left out, so its count can be short.", "Energies are from the valence-band top, and states are counted down to −12 eV, or −17 for K 3p. A shell may have gaps between its marks, so its centre is a mean and needn't be a level. Weight in a distant band can pull a mark far out, and the centre too.", "The U lowers the filled states of the shell that it acts on and raises the empty ones, so these figures depend on its size.", "The shares of the highest filled and the lowest empty state are means over any states that are degenerate with them. Those within 0.3 eV can differ, since a flatter band nearby can outweigh that state.", "The remaining notes are on the crystal's structure and ground state.", "In our tests on oxides of divalent Mn or Ni, the gap in r²SCAN with a U was mostly too narrow, by up to 1.8 eV.", "r²SCAN+U can choose the wrong magnetic order, or give one to a crystal that really has none."], "caution": "Some of these results are doubtful; see the notes after them.", "values": {"filled_shells": {"K 3p": {"electrons_per_atom": 6.0, "centre_eV": -12.3, "lower_mark_eV": -12.5, "upper_mark_eV": -12.1}, "Mn 3d": {"electrons_per_atom": 5.2, "centre_eV": -2.04, "lower_mark_eV": -4.7, "upper_mark_eV": -0.4}, "P 3p": {"electrons_per_atom": 1.1, "centre_eV": -5.83, "lower_mark_eV": -6.4, "upper_mark_eV": -3.3}, "O 2p": {"electrons_per_atom": 5.1, "centre_eV": -3.6, "lower_mark_eV": -6.7, "upper_mark_eV": -1.2}}, "shares_within_0.3_eV_of_the_valence_band_top_percent": {"O 2p": 48, "Mn 3d": 48, "P 3p": 1, "the rest": 3}, "shares_within_0.3_eV_of_the_conduction_band_bottom_percent": {"O 2p": 3, "Mn 3d": 1, "the rest": 96}, "shares_of_the_highest_filled_state_percent": {"O 2p": 50, "Mn 3d": 46, "P 3p": 1, "the rest": 3}, "shares_of_the_lowest_empty_state_percent": {"O 2p": 1, "Mn 3d": 1, "the rest": 98}}, "structure": {"cell": {"a": 5.49, "b": 8.647, "c": 8.846, "alpha": 87.6, "beta": 89.26, "gamma": 87.82}, "sites": [["K", "2i", 0.2175, 0.0079, 0.1702], ["K", "2i", 0.2387, 0.502, 0.3196], ["Mn", "2i", 0.2759, 0.6756, 0.8951], ["Mn", "2i", 0.312, 0.1552, 0.5816], ["P", "2i", 0.2174, 0.7974, 0.5546], ["P", "2i", 0.23, 0.2996, 0.9069], ["O", "2i", -0.0025, 0.7201, 0.4883], ["O", "2i", 0.0392, 0.7413, 0.0627], ["O", "2i", 0.1737, 0.8282, 0.7234], ["O", "2i", 0.2405, 0.4582, 0.8222], ["O", "2i", 0.2641, 0.9531, 0.4667], ["O", "2i", 0.3523, 0.1727, 0.8112], ["O", "2i", 0.3619, 0.3019, 0.0606], ["O", "2i", 0.4491, 0.6941, 0.5328]], "relaxed_in": "r²SCAN+U (U = 1.7 eV on Mn)", "starting_structure": "a calculated one from the Materials Project"}, "ground_state": {"method": "r²SCAN+U", "program": "our DFT code", "energy_above_hull_meV_per_atom": 0, "magnetic_order": "antiferromagnetic"}, "notes_on_the_results": {"notes": ["The highest energy at which K 3p holds most of the states is −12.06 eV, and the next band begins 3.30 eV above that.", "The rest of the states lies in shells that aren't named, such as most elements' outer s, or in no orbital, as between the atoms. At the conduction-band bottom it is so large that the named shells are a poor description. Most metals' empty p shells aren't projected on, so their neighbours' counts and shares take in part of that weight.", "The remaining notes are on the crystal's structure and ground state.", "In rougher runs, whose k-points may differ, another magnetic order has nearly the lowest one's energy, and a gap in r²SCAN+U that is about 0.4 eV narrower."]}, "run_times": {"this_property": ["Our DFT code, r²SCAN+U single point with density of states (56 atoms, 3×3×3 k-mesh, 252-point k-mesh for the density of states, spin-polarised): 6.7 min on 16 vCPUs (AMD EPYC)."]}}